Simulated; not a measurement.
{"property": "hyperfine couplings of a paramagnetic defect, as ESR and ENDOR would see them", "host": "α-quartz SiO₂", "formula": "SiO2", "defect": "B on a site of Si next to P on a site of Si", "symbol": "B_Si–P_Si", "charge": -1, "spin_S": "1/2", "method": "Every coupling is calculated by DFT, and not measured, in the plane-wave PAW program VASP 6.6.1 (a patched build), with the tensors as in Szász, Hornos, Marsman and Gali (Phys. Rev. B 88, 075202). Each is under its method's name: the screened hybrid HSE06; DD-PBE0, an unscreened hybrid with a share of 1/ε∞ = 0.417 of exact exchange (with ε∞ from r²SCAN in our DFT code); the meta-GGA r²SCAN; or the GGA PBEsol. With less exact exchange a trapped carrier tends to spread further. The cell has 144 sites, on r²SCAN's lattice from our DFT code, with the Γ point alone, a cutoff of 400 eV and the PAW files B, O, P_GW and Si_GW. The starting structure and the spin came from an earlier search over sites, shapes and spins, in r²SCAN and HSE06 in our DFT code. HSE06 relaxed it at that spin, aiming at forces under 0.05 eV/Å. Each method was then made self-consistent at that one structure and spin, from HSE06's orbitals. The contact term includes VASP's perturbative term for the core's polarisation at B and O, which VASP finds with a GGA's potential in every method. It leaves out the frozen core's polarisation at P and Si. The calculation is scalar-relativistic, with no spin–orbit coupling, and so has no g shift and no orbital term. It has no vibrations either. Nuclear spins, moments and abundances are from EasySpin's table, after Stone (IAEA INDC(NDS)-0658 and 0650).", "lab_check": "For nuclei other than transition-metal guests' own, the method passed its check against 73 measured couplings of 45 centres: HSE06's median error in a coupling's size was 7%, with 65 within 30%. DD-PBE0's was 7%, r²SCAN's 10% and PBEsol's 19%. HSE06's median error in 16 measured quadrupole couplings' sizes was 8%, and 58 of 71 centres had the point group of their source's model. Signs weren't checked, and many of the measured values were read from abstracts or from others' tables. Another 8 measured centres have no finished calculation.", "known_error": "In tests in HSE06 on a few centres, the largest coupling of the atom with the most spin changed by up to 7% in a cell twice as large (5 centres, in SiC, AlN, Si₃N₄ and HfO₂), by up to 3% with a higher cutoff and finer grids (9 centres), and by under 1% when relaxed further (10). In the first two of those tests, weaker couplings changed by up to 11% and 6%. All of those were at the Γ point. For five more centres in smaller cells of InGaZnO₄, In₂O₃ and ZnO, three of them at a mean-value point, the higher cutoff and finer grids changed none by over 4%. In narrower gaps the spin reaches further, and the errors are larger: for Se⁺ in Si, in PBEsol, 512 sites on a mesh changed the nearest Si's coupling by about 20%, and a weaker one by over a factor of two. Each PAW file was tested on a few small radicals or free ions, against all-electron X2C in PySCF in the same functional, with the coupling's operator by our own code. Each isotope below has VASP's error in a for the worst test with s-like spin, and for the worst with pure p or d spin, whose a comes from polarisation alone, where there was such a test. Those errors are percentages of the all-electron HSE06 value, and a positive one lies on the side away from zero. With p or d spin, much of r²SCAN's and PBEsol's difference from HSE06 in a is this error in the core's treatment, so b and the atoms' spins compare the functionals more fairly. The field gradients weren't tested in that way. Quadrupole couplings of B, Zn, Ga, Ge and In may be somewhat off. Searching 61 defects again, with three times the random moves, found a lower state at 7 of their 183 stable charges (4%).", "definitions": "Couplings are for H = S·A·I, with the state's whole spin S, and include the sign of the isotope's magnetic moment. The isotropic part a is the contact term. The axial part b is half of the dipolar principal value of largest size, so an axial tensor has a + 2b along its axis and a − b across it. At g = 2, 28.0 MHz splits a line by 1 mT. Vzz is the electric field gradient's principal value of largest size, and η is |Vxx − Vyy|/|Vzz|. In the methods other than HSE06, b and Vzz are from the principal values whose axes lie nearest to HSE06's. An atom's spin is the net spin, in electrons, of all the space that is nearer to it than to any other atom, so a vacancy's is shared among its neighbours. The parts by angular momentum are those within its PAW sphere, which misses much of a diffuse orbital and can take in some of a neighbour's. Places are in Å from the defect's middle. They and the axes are in the Cartesian frame of the primitive cell below. A small v is a vacancy.", "notes": ["In the search this charge was never the lowest, at any Fermi level in the gap, so it would be seen only out of equilibrium, as after light or irradiation."], "structure_in_HSE06": {"in_words": "One P lies 0.41 Å from a 4-fold site of Si, with 4 O at 1.60 to 1.75 Å. One B lies on a 4-fold site of Si, with 4 O at 1.46 to 1.49 Å. Those two atoms are 2.83 Å apart.", "atoms_as_element_x_y_z_spin": ["P 1.10 -0.06 -0.88 0.51", "B -1.10 0.06 0.88 0.00", "O -1.49 -1.25 1.38 0.00", "O -1.22 1.07 1.93 0.01", "O -1.92 0.42 -0.28 0.00", "O 0.34 0.05 0.52 0.19", "O 0.78 1.36 -1.55 0.03", "O 2.59 0.24 -0.34 0.02", "O 1.66 -0.75 -2.40 0.18"]}, "spin_on_all_atoms_by_element": {"HSE06": {"B": 0.0, "O": 0.47, "P": 0.51, "Si": 0.01}, "DD-PBE0": {"B": 0.0, "O": 0.47, "P": 0.52, "Si": 0.01}, "r²SCAN": {"B": 0.0, "O": 0.48, "P": 0.51, "Si": 0.01}, "PBEsol": {"B": 0.0, "O": 0.5, "P": 0.48, "Si": 0.02}}, "isotopes": {"³¹P": {"I": "1/2", "γ/2π_MHz/T": 17.251, "natural_abundance_percent": 100.0, "tests_on_radicals": {"with s-like spin": {"all_electron_a_in_HSE06_MHz": 1159, "VASP's_error_percent": {"HSE06": 2, "r²SCAN": -4, "PBEsol": 3}}, "with pure p spin": {"all_electron_a_in_HSE06_MHz": 131, "VASP's_error_percent": {"HSE06": 14, "r²SCAN": -21, "PBEsol": 31}}, "VASP's_error_in_b_in_HSE06_percent": -1}}, "¹¹B": {"I": "3/2", "γ/2π_MHz/T": 13.663, "Q_barn": 0.04059, "natural_abundance_percent": 80.1, "tests_on_radicals": {"with s-like spin": {"all_electron_a_in_HSE06_MHz": 375, "VASP's_error_percent": {"HSE06": 1, "r²SCAN": 2, "PBEsol": 4}}, "with pure p spin": {"all_electron_a_in_HSE06_MHz": -22.0, "VASP's_error_percent": {"HSE06": 99, "r²SCAN": -81, "PBEsol": 5}}, "VASP's_error_in_b_in_HSE06_percent": 2}}, "¹⁷O": {"I": "5/2", "γ/2π_MHz/T": -5.774, "Q_barn": -0.0256, "natural_abundance_percent": 0.038, "tests_on_radicals": {"with s-like spin": {"all_electron_a_in_HSE06_MHz": -275, "VASP's_error_percent": {"HSE06": 3, "r²SCAN": 15, "PBEsol": 6}}, "with pure p spin": {"all_electron_a_in_HSE06_MHz": -58.8, "VASP's_error_percent": {"HSE06": 5, "r²SCAN": 69, "PBEsol": 19}}, "VASP's_error_in_b_in_HSE06_percent": 2}}, "²⁹Si": {"I": "1/2", "γ/2π_MHz/T": -8.465, "natural_abundance_percent": 4.6832, "tests_on_radicals": {"with s-like spin": {"all_electron_a_in_HSE06_MHz": -416, "VASP's_error_percent": {"HSE06": 1, "r²SCAN": -5, "PBEsol": 2}}, "with pure p spin": {"all_electron_a_in_HSE06_MHz": -145, "VASP's_error_percent": {"HSE06": 3, "r²SCAN": -15, "PBEsol": 8}}, "VASP's_error_in_b_in_HSE06_percent": -1}}}, "about_the_shells": "No symmetry was imposed on the runs. The approximate point group has those of the crystal's operations that keep the nearby atoms within 0.07 Å (0.2 Å in a flexible network, if its bonds match), and the main spins and their couplings within 15%, in HSE06 or on a mesh if one was run. Spins and tensors are averaged over it, since the supercell and its k-point often have less symmetry than the defect. Where they split like nuclei by more than that, the group found is too low. A shell is the nuclei of one element that lie about as far from the defect's middle and whose principal values match within about 5% of the largest, by symmetry or by chance. Its values are their mean, and its place, neighbours and axis are those of one of them. Only the defect's own atoms, those with the most spin and the most strongly coupled are given, and none that lies nearly as close to the defect's image in the next cell. The values are for one frozen structure, whose spin can be gathered on fewer atoms than ESR finds. A real centre that hops or tunnels between like distortions shows their average, and one on another of the host's sites may differ.", "approximate_point_group": "C1", "shells": [{"nucleus": "³¹P", "count": 1, "role": "the defect's own and the one with the most spin in HSE06", "place_Å": "1.10 -0.06 -0.88", "neighbours": "4 O at 1.60 to 1.75 Å", "spin_on_each_atom": {"HSE06": 0.512, "DD-PBE0": 0.524, "r²SCAN": 0.51, "PBEsol": 0.48}, "spin_in_its_sphere_in_HSE06": {"s": 0.139, "p": 0.167, "d": 0.044}, "isotropic_a_MHz": {"HSE06": 3109, "DD-PBE0": 3187, "r²SCAN": 3085, "PBEsol": 2946}, "axial_b_MHz": {"HSE06": 131, "DD-PBE0": 140, "r²SCAN": 128, "PBEsol": 113}, "principal_values_in_HSE06_MHz": [3371, 2998, 2957], "axis_of_b_in_HSE06": "0.45 0.86 0.22"}, {"nucleus": "¹¹B", "count": 1, "role": "the defect's own", "place_Å": "-1.10 0.06 0.88", "from_the_nearest_atom_with_the_most_spin_Å": 2.83, "neighbours": "4 O at 1.46 to 1.49 Å", "spin_on_each_atom": {"HSE06": -0.001, "DD-PBE0": -0.001, "r²SCAN": -0.001, "PBEsol": 0.0}, "spin_in_its_sphere_in_HSE06": {"s": -0.001, "p": -0.002}, "isotropic_a_MHz": {"HSE06": -5.03, "DD-PBE0": -5.54, "r²SCAN": -5.71, "PBEsol": -4.27}, "core's_part_of_a_in_HSE06_MHz": 0.26, "axial_b_MHz": {"HSE06": 1.33, "DD-PBE0": 1.33, "r²SCAN": 1.28, "PBEsol": 1.29}, "principal_values_in_HSE06_MHz": [-6.94, -5.79, -2.37], "axis_of_b_in_HSE06": "0.92 -0.07 -0.38", "quadrupole_coupling_eQVzz/h_MHz": {"HSE06": 0.3, "DD-PBE0": 0.31, "r²SCAN": 0.31, "PBEsol": 0.3}, "η_in_HSE06": 0.84}, {"nucleus": "¹⁷O", "count": 1, "place_Å": "1.66 -0.75 -2.40", "from_the_nearest_atom_with_the_most_spin_Å": 1.75, "neighbours": "1 Si at 1.60 Å and 1 P at 1.75 Å", "spin_on_each_atom": {"HSE06": 0.18, "DD-PBE0": 0.181, "r²SCAN": 0.179, "PBEsol": 0.178}, "spin_in_its_sphere_in_HSE06": {"s": 0.021, "p": 0.13}, "isotropic_a_MHz": {"HSE06": -187, "DD-PBE0": -194, "r²SCAN": -194, "PBEsol": -178}, "core's_part_of_a_in_HSE06_MHz": 20.1, "axial_b_MHz": {"HSE06": -27.9, "DD-PBE0": -28.4, "r²SCAN": -28.1, "PBEsol": -26.3}, "principal_values_in_HSE06_MHz": [-242, -160, -158], "axis_of_b_in_HSE06": "-0.55 -0.14 0.82", "quadrupole_coupling_eQVzz/h_MHz": {"HSE06": -6.25, "DD-PBE0": -6.37, "r²SCAN": -6.04, "PBEsol": -5.92}, "η_in_HSE06": 0.44}, {"nucleus": "¹⁷O", "count": 1, "place_Å": "0.34 0.05 0.52", "from_the_nearest_atom_with_the_most_spin_Å": 1.6, "neighbours": "1 B at 1.49 Å and 1 P at 1.60 Å", "spin_on_each_atom": {"HSE06": 0.189, "DD-PBE0": 0.188, "r²SCAN": 0.189, "PBEsol": 0.189}, "spin_in_its_sphere_in_HSE06": {"s": 0.011, "p": 0.156}, "isotropic_a_MHz": {"HSE06": -92.4, "DD-PBE0": -100, "r²SCAN": -100, "PBEsol": -82.1}, "core's_part_of_a_in_HSE06_MHz": 27.1, "axial_b_MHz": {"HSE06": -35.0, "DD-PBE0": -35.2, "r²SCAN": -35.5, "PBEsol": -33.5}, "principal_values_in_HSE06_MHz": [-162, -58.4, -56.3], "axis_of_b_in_HSE06": "-0.08 0.62 0.78", "quadrupole_coupling_eQVzz/h_MHz": {"HSE06": -6.75, "DD-PBE0": -6.92, "r²SCAN": -6.52, "PBEsol": -6.32}, "η_in_HSE06": 0.47}, {"nucleus": "¹⁷O", "count": 1, "place_Å": "0.78 1.36 -1.55", "from_the_nearest_atom_with_the_most_spin_Å": 1.61, "neighbours": "1 P at 1.61 Å and 1 Si at 1.62 Å", "spin_on_each_atom": {"HSE06": 0.029, "DD-PBE0": 0.028, "r²SCAN": 0.028, "PBEsol": 0.032}, "spin_in_its_sphere_in_HSE06": {"s": 0.003, "p": 0.018}, "isotropic_a_MHz": {"HSE06": -25.3, "DD-PBE0": -23.2, "r²SCAN": -28.6, "PBEsol": -30.2}, "core's_part_of_a_in_HSE06_MHz": 3.04, "axial_b_MHz": {"HSE06": -4.73, "DD-PBE0": -4.68, "r²SCAN": -4.59, "PBEsol": -4.78}, "principal_values_in_HSE06_MHz": [-34.8, -20.7, -20.4], "axis_of_b_in_HSE06": "0.36 0.93 -0.10", "quadrupole_coupling_eQVzz/h_MHz": {"HSE06": -7.61, "DD-PBE0": -7.75, "r²SCAN": -7.4, "PBEsol": -7.23}, "η_in_HSE06": 0.4}, {"nucleus": "¹⁷O", "count": 1, "place_Å": "2.59 0.24 -0.34", "from_the_nearest_atom_with_the_most_spin_Å": 1.61, "neighbours": "1 P at 1.61 Å and 1 Si at 1.62 Å", "spin_on_each_atom": {"HSE06": 0.021, "DD-PBE0": 0.019, "r²SCAN": 0.019, "PBEsol": 0.023}, "spin_in_its_sphere_in_HSE06": {"s": 0.002, "p": 0.012}, "isotropic_a_MHz": {"HSE06": -19.9, "DD-PBE0": -17.6, "r²SCAN": -22.2, "PBEsol": -25.0}, "core's_part_of_a_in_HSE06_MHz": 1.95, "axial_b_MHz": {"HSE06": -3.31, "DD-PBE0": -3.26, "r²SCAN": -3.14, "PBEsol": -3.35}, "principal_values_in_HSE06_MHz": [-26.6, -16.8, -16.4], "axis_of_b_in_HSE06": "0.66 0.75 0.09", "quadrupole_coupling_eQVzz/h_MHz": {"HSE06": -7.82, "DD-PBE0": -7.96, "r²SCAN": -7.63, "PBEsol": -7.45}, "η_in_HSE06": 0.33}, {"nucleus": "²⁹Si", "count": 1, "place_Å": "2.49 -2.03 -2.88", "from_the_nearest_atom_with_the_most_spin_Å": 3.13, "neighbours": "4 O at 1.60 to 1.63 Å", "spin_on_each_atom": {"HSE06": 0.009, "DD-PBE0": 0.008, "r²SCAN": 0.009, "PBEsol": 0.011}, "spin_in_its_sphere_in_HSE06": {"s": 0.001, "p": 0.003, "d": 0.004}, "isotropic_a_MHz": {"HSE06": -11.3, "DD-PBE0": -8.4, "r²SCAN": -11.5, "PBEsol": -16.4}, "axial_b_MHz": {"HSE06": -2.21, "DD-PBE0": -2.16, "r²SCAN": -2.19, "PBEsol": -2.22}, "principal_values_in_HSE06_MHz": [-15.7, -9.25, -8.82], "axis_of_b_in_HSE06": "-0.24 0.96 -0.16"}, {"nucleus": "¹⁷O", "count": 1, "place_Å": "-1.22 1.07 1.93", "from_the_nearest_atom_with_the_most_spin_Å": 3.82, "neighbours": "1 B at 1.46 Å and 1 Si at 1.59 Å", "spin_on_each_atom": {"HSE06": 0.013, "DD-PBE0": 0.011, "r²SCAN": 0.014, "PBEsol": 0.016}, "spin_in_its_sphere_in_HSE06": {"s": 0.001, "p": 0.01}, "isotropic_a_MHz": {"HSE06": -6.16, "DD-PBE0": -5.96, "r²SCAN": -7.34, "PBEsol": -7.06}, "core's_part_of_a_in_HSE06_MHz": 1.7, "axial_b_MHz": {"HSE06": -2.29, "DD-PBE0": -2.07, "r²SCAN": -2.48, "PBEsol": -2.7}, "principal_values_in_HSE06_MHz": [-10.7, -3.92, -3.83], "axis_of_b_in_HSE06": "0.79 -0.36 -0.50", "quadrupole_coupling_eQVzz/h_MHz": {"HSE06": -5.89, "DD-PBE0": -5.98, "r²SCAN": -5.63, "PBEsol": -5.59}, "η_in_HSE06": 0.3}], "agreement_between_methods": {"about": "Each is against HSE06. The overlap is 1 − Σ|s − s′|/Σ(|s| + |s′|) over all atoms, and is 1 where their spins are the same. The counts and the mean are over the shells above that have a principal value of 5 MHz or more in HSE06, and the mean is of the changes' sizes, in the principal value whose axis lies nearest to that of HSE06's largest.", "DD-PBE0": {"overlap_of_the_atoms'_spins": 0.99, "shells_with_the_same_sign_of_a": "8 of 8", "same_strongest_shell": true, "mean_change_in_the_largest_principal_value_percent": 7}, "r²SCAN": {"overlap_of_the_atoms'_spins": 0.99, "shells_with_the_same_sign_of_a": "8 of 8", "same_strongest_shell": true, "mean_change_in_the_largest_principal_value_percent": 6}, "PBEsol": {"overlap_of_the_atoms'_spins": 0.97, "shells_with_the_same_sign_of_a": "8 of 8", "same_strongest_shell": true, "mean_change_in_the_largest_principal_value_percent": 14}}, "host_crystal": {"space_group": "P3_221", "primitive_cell_Å": ["4.9192 0.0000 0.0000", "-2.4596 4.2602 0.0000", "0.0000 0.0000 5.4160"], "supercell_matrix": [[-2, 1, 0], [-2, -3, 0], [2, 1, 2]], "nearest_image_Å": 13}, "run_times": ["a rough start in PBEsol or PBEsol+U, an HSE06 relaxation, and the couplings in HSE06 and then in the three other methods, in VASP (144 atoms): 3,965 s on 16 vCPUs (AMD EPYC)."]}